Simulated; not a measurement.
{"formula": "La4Ag3Sn", "space_group": "I4/mmm", "property": "magnetic ground state among collinear orders", "method": {"name": "r²SCAN", "program": "dft", "known_error": "On metals with no moment on V to Ni or in an f shell in our tests, it told rightly whether a magnet has a net moment or is an antiferromagnet in 4 of 7, gave moments to 7 of 18 that have no magnetic order, and made weak magnets' moments several times too large. Its competing phases and elements may have used any of our builds. Put on one zero, their energies agreed within 0.13 meV per atom in nine of ten, but about one magnetic run in fifty ended in another state."}, "notes": ["The moments are spins alone, and a site's is that within a sphere whose radius is about 0.4 of its atom's shortest bond.", "A label such as Ag1 counts that element's sites, in the structure's order.", "The values with spin–orbit coupling rest on a further run, with no atom moved and the spins started along c. All the others leave it out.", "The polarisation is averaged over about 0.1 eV."], "caution": "Some of these results are doubtful; see the notes after them.", "structure": {"cell": {"a": 5.448, "c": 15.479}, "sites": [["La", "8g", 0, 0.5, 0.127], ["Ag", "2a", 0, 0, 0], ["Ag", "4e", 0, 0, 0.2455], ["Sn", "2b", 0, 0, 0.5]], "relaxed_in": "r²SCAN", "starting_structure": "a calculated one from the Alexandria database"}, "values": {"magnetic_order": "ferromagnetic", "kind_of_order_is_decided_in_this_method": false, "net_moment_μB_per_formula_unit": 0.84, "magnetisation_T": 0.043, "site_moments_μB": {"La": 0.1, "Ag1": 0.03}, "spin_polarisation_at_fermi_level_percent": 39, "with_spin_orbit": {"net_spin_moment_μB_per_formula_unit": 0.84}, "without_it_on_the_same_k_points": {"net_spin_moment_μB_per_formula_unit": 0.86}, "list_of_orders": [{"order": "parallel spins", "energy_meV_per_magnetic_atom": 0}, {"order": "no moments", "energy_meV_per_magnetic_atom": 2.7}]}, "ground_state": {"method": "r²SCAN", "program": "dft", "energy_above_hull_meV_per_atom": 47}, "notes_on_the_results": {"notes": ["By their coarse meshes of k-points, the list's energies can be several meV off.", "The magnetic order is undecided, since a rougher run with opposed spins, which are slight within the atomic spheres, ended near or below parallel spins and wasn't followed up. The values are for the lowest of the other states. DFT often gives a metal weak moments that the real one lacks, so this one's may not be real.", "No state is clearly lower than this one, of those found from seven collinear starts. The list's distances and energies, per La, are from rougher runs with fewer k-points, on the structure relaxed from parallel spins. With the full k-points, and relaxed only where that promised a gain, the best other state lies 4.0 meV per La higher. One rougher run, whose opposed spins are slight within the atomic spheres, ended 0.5 meV per La above parallel spins, and isn't counted among the other states. So parallel spins may lead by less or not at all."]}}